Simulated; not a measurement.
{"formula": "AgMn(PO4)2", "space_group": "C2/m", "property": "magnetic ordering temperature, exchange couplings and magnons", "method": {"name": "r²SCAN+U (U = 1.7 eV on Mn) fit to collinear orders' energies, with a classical Monte Carlo", "program": "The DFT code and UppASD 6.0.2", "known_error": "On oxides and fluorides with a U it was mostly too low, and came within a quarter of the measured ordering temperature for 7 of 9 in our first test but only 1 of 11 in a second, where it gave 0.1 to 2 times the measured one, and it was far too high for a ferromagnetic iodide."}, "notes": ["The couplings are from the energies of collinear orders, with the relaxed crystal held. 19 runs were made, in cells of up to 24 atoms. The k-meshes have 72 to 144 points.", "The magnons are from linear spin-wave theory without anisotropy.", "The Curie–Weiss temperature is much rougher than an ordering temperature, and can have the wrong sign where couplings compete.", "A coupling's neighbours are the number of such pairs that an atom of its first site has, on average.", "With a U the couplings and magnons may still be too strong. Classical spins order too low, which can hide that in the temperature.", "The remaining notes are on the crystal's structure and ground state.", "r²SCAN+U can choose the wrong magnetic order, or give one to a crystal that really has none."], "caution": "The crystal's structure or ground state is in some doubt; see the notes after the results.", "values": {"neel_temperature_K": 91, "mean_field_temperature_K": 167, "curie_weiss_temperature_K": -65, "model_keeps_the_order": true, "magnon_bandwidth_meV": 92, "fastest_magnon_speed_km_per_s": 16, "slowest_magnon_speed_km_per_s": 4.7, "mean_spins_with_what_they_induce_μB": {"Ag": 1.0, "Mn": 3.0}, "chief_couplings": [{"pair": "Ag–Mn", "distance_Å": 3.41, "neighbours": 2, "spins": "opposed", "J_meV": -16.7}, {"pair": "Ag–Mn", "distance_Å": 5.68, "neighbours": 4, "spins": "parallel", "J_meV": 3.6}, {"pair": "Ag–Mn", "distance_Å": 6.2, "neighbours": 4, "spins": "opposed", "J_meV": -0.22}, {"pair": "Ag–Ag", "distance_Å": 4.7, "neighbours": 4, "spins": "opposed", "J_meV": -0.25}, {"pair": "Ag–Ag", "distance_Å": 5.17, "neighbours": 2, "spins": "parallel", "J_meV": -1.1}, {"pair": "Ag–Ag", "distance_Å": 6.83, "neighbours": 2, "spins": "parallel", "J_meV": -2.8}, {"pair": "Mn–Mn", "distance_Å": 5.17, "neighbours": 2, "spins": "parallel", "J_meV": -1.8}, {"pair": "Mn–Mn", "distance_Å": 6.83, "neighbours": 2, "spins": "parallel", "J_meV": -0.41}]}, "structure": {"cell": {"a": 7.857, "b": 5.169, "c": 6.829, "beta": 93.26}, "sites": [["Ag", "2a", 0, 0, 0], ["Mn", "2c", 0, 0, 0.5], ["P", "4i", 0.3451, 0, 0.2826], ["O", "4i", 0.2299, 0, 0.4546], ["O", "4i", 0.2585, 0, 0.0793], ["O", "8j", 0.0374, 0.2556, 0.7007]], "relaxed_in": "r²SCAN+U (U = 1.7 eV on Mn)", "starting_structure": "a calculated one, made by putting other elements into a structure from the Materials Project or the Crystallography Open Database and relaxing it with the learned potential PET-OMat"}, "ground_state": {"method": "r²SCAN+U", "program": "dft", "energy_above_hull_meV_per_atom": 16, "magnetic_order": "antiferromagnetic"}, "notes_on_the_results": {"notes": ["They are fitted to E = −Σ J e·e over pairs of unit vectors, so a positive J favours parallel spins. There are 9 couplings, out to 6.8 Å, which take in those of longer bonds. Of the couplings, 1 is too small to tell from none, and taken as none. The fit has no separate term for one bond within that reach. The fit misses the energies by 0.22 meV per spin, where those energies span 49 meV per spin. Divalent silver is like divalent copper, for which KCuF₃ came out over four times too warm, and it has hardly been tested here.", "All of one atom's couplings add up to: Ag +41.9, Mn +44.2 meV. In such a sum each counts as positive where it favours this order. In the model, parallel spins lie 35 meV per spin above this order, with the structure held.", "In the model this order is stable against every small turn, so no spiral, canting or other order lies lower.", "With the same couplings, quantum spins that all had one S would have mean-field and Curie–Weiss temperatures (S + 1)/S times as large as these classical ones. But the model's moments differ in size, and if the real spins do too, no such factor holds.", "The remaining notes are on the crystal's structure and ground state.", "The crystal has moments on Ag, which has no U, and in our tests on such compounds the gap in r²SCAN+U was typically a third of HSE06's."]}, "run_times": {"this_property": ["r²SCAN+U single point, 17 runs (24 atoms, 72 k-points, spin-polarised): 9 to 21 s each on 16 vCPUs (AMD EPYC), summing to 4.3 min.", "r²SCAN+U single point, 2 runs (12 atoms, 144 k-points, spin-polarised): 18 to 21 s each on 4 vCPUs (AMD EPYC).", "UppASD, classical Heisenberg Monte Carlo temperature scan with the model's ground state and spin waves (4 spins and 32 couplings per cell, supercells of some thousands of spins): 14 s on 16 vCPUs (Intel Xeon).", "Together these used 75 vCPU-minutes."]}}